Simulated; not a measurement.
{"formula": "Pr12Pt7In", "space_group": "I4/mcm", "property": "Bader charges", "method": {"name": "r²SCAN, with Bader's analysis of the density", "program": "our DFT code", "known_error": "In our tests on ten compounds of lanthanides with 4f in the core, our DFT code's charge on the lanthanide was 0.03 to 0.08 e higher than VASP's, and no other element's differed by more."}, "notes": ["Sites are numbered by element in the order of the structure's list, and are given only where an element's atoms differ by 0.05 e or more.", "A Bader charge is not an oxidation state: in a salt it's usually smaller, and in an alloy it also counts how the atoms share the space.", "Our own script averages the atoms' charges, and gives any maximum of the density on a bond between two like atoms of a non-metal or metalloid to those atoms.", "Electrons between the atoms, as in an electride, count as an atom's unless the density has a maximum there.", "The values leave out spin–orbit coupling.", "The remaining notes are on the crystal's structure and ground state.", "Pr is calculated as trivalent, with its 4f electrons held in the core, so their moment and levels are left out. Its PAW file is pslibrary's, regenerated with an added f projector that was set by agreement with VASP.", "The ground state's values with spin–orbit coupling are our DFT code's without it, plus the changes that VASP finds in r²SCAN, since our DFT code can't add it with our PAW files that hold 4f electrons in the core."], "structure": {"cell": {"a": 12.212, "c": 14.598}, "sites": [["Pr", "8g", 0, 0.5, 0.1356], ["Pr", "8h", 0.1756, 0.6756, 0], ["Pr", "32m", 0.0732, 0.2079, 0.1431], ["Pt", "4a", 0, 0, 0.25], ["Pt", "8h", 0.3739, 0.8739, 0], ["Pt", "16l", 0.175, 0.675, 0.195], ["In", "4c", 0, 0, 0]], "relaxed_in": "r²SCAN", "starting_structure": "a calculated one from the Materials Project"}, "values": {"mean_charges_e": {"Pr": 1.31, "Pt": -2.02, "In": -1.56}, "charges_of_unlike_sites_e": {"Pr1": 1.25, "Pr2": 1.19, "Pr3": 1.36, "Pt1": -1.95, "Pt2": -2.22, "Pt3": -1.95}, "mean_basin_volumes_Å3": {"Pr": 23.0, "Pt": 32.4, "In": 41.7}}, "ground_state": {"method": "r²SCAN", "program": "our DFT code", "energy_above_hull_meV_per_atom": 0, "magnetic_order_without_4f_moments": "none"}, "run_times": {"this_property": ["Our DFT code, r²SCAN single point with Bader charges (40 atoms, 96 k-points): 2.2 min on 16 vCPUs (Intel Xeon)."]}}